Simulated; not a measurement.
{"formula": "Hf3Co2Ni", "space_group": "Cmmm", "property": "magnetic ground state among collinear orders", "method": {"name": "r²SCAN", "program": "dft", "known_error": "On metals of V to Ni other than oxides and halides in our tests, it told rightly whether a magnet has a net moment or is an antiferromagnet in 82 of 96, made strong magnets' net moments 14% too large on average, and gave moments to 13 of 22 that have no magnetic order. Its competing phases and elements may have used any of our builds. Put on one zero, their energies agreed within 0.13 meV per atom in nine of ten, but about one magnetic run in fifty ended in another state."}, "notes": ["The moments are spins alone, and a site's is that within a sphere whose radius is about 0.4 of its atom's shortest bond.", "A label such as Hf1 counts that element's sites, in the structure's order.", "The values with spin–orbit coupling rest on a further run, with no atom moved and the spins started along c. All the others leave it out.", "The polarisation is averaged over about 0.1 eV.", "Moments that are too large can reverse the polarisation's sign, as they do in iron.", "r²SCAN puts the magnetic metals Cr, Fe and Co too low in energy beside many of their compounds, so one that has been made can seem unstable, most of all where that element is among its competing phases.", "In our tests r²SCAN made most magnetic metals' net moments too large, a few by over half. A weak moment can be several times too large, and even a large one may not be real."], "caution": "Some of these results are doubtful; see the notes after them.", "structure": {"cell": {"a": 4.482, "b": 13.458, "c": 3.159}, "sites": [["Hf", "2a", 0, 0, 0], ["Hf", "4i", 0, 0.3331, 0], ["Co", "4j", 0, 0.1668, 0.5], ["Ni", "2c", 0.5, 0, 0.5]], "relaxed_in": "r²SCAN", "starting_structure": "a calculated one from the Alexandria database"}, "values": {"magnetic_order": "ferrimagnetic", "kind_of_order_is_decided_in_this_method": false, "net_moment_μB_per_formula_unit": 0.57, "magnetisation_T": 0.069, "site_moments_μB": {"Hf1": 0.06, "Hf2": [0.16, -0.11], "Co": [1.46, -1.42], "Ni": 0.35}, "spin_polarisation_at_fermi_level_percent": 7, "with_spin_orbit": {"sizes_of_spin_moments_μB": {"Hf": {"from": 0.05, "to": 0.16}, "Co": 1.44, "Ni": 0.36}, "net_spin_moment_μB_per_formula_unit": 0.58}, "without_it_on_the_same_k_points": {"sizes_of_spin_moments_μB": {"Hf": {"from": 0.05, "to": 0.16}, "Co": 1.44, "Ni": 0.37}, "net_spin_moment_μB_per_formula_unit": 0.57}, "list_of_orders": [{"order": "spins opposed in none of the Co–Co pairs at 3.16 Å, none at 3.19 Å, all at 4.46 Å and none at 4.49 Å (no moment on Ni)", "energy_meV_per_magnetic_atom": -0.9}, {"order": "parallel spins on Co with Ni opposed", "energy_meV_per_magnetic_atom": 0}, {"order": "spins opposed in none of the Co–Co pairs at 3.16 Å, half at 3.19 Å, none at 4.46 Å and 2/3 at 4.49 Å (no moment on Ni)", "energy_meV_per_magnetic_atom": 18.9}, {"order": "spins opposed in all of the Co–Ni pairs at 3.16 Å, all of the Co–Co pairs at 3.16 Å, none at 3.19 Å, none at 4.46 Å and 2/3 at 4.49 Å (0.5 μB on Ni)", "energy_meV_per_magnetic_atom": 43}]}, "ground_state": {"method": "r²SCAN", "program": "dft", "energy_above_hull_meV_per_atom": 61}, "notes_on_the_results": {"notes": ["By their coarse meshes of k-points, the list's energies can be several meV off.", "The magnetic order is undecided, since the lowest states are too close to rank with confidence. One of them has a net moment of 1.6 μB per formula unit, and the values are for another. Spins are parallel out to 3.16 Å, and opposed in 1/7 of the Co–Co pairs at 4.48 Å and in 1/3 at 5.48 Å.", "This is the lowest state found from 13 collinear starts. The list's distances and energies, per Co, are from rougher runs with fewer k-points, on the structure relaxed from parallel spins. The order that ends lowest has half of Co–Ni at 3.16 Å, none of Co–Co at 3.16 Å, none at 3.19 Å, all at 4.46 Å and none at 4.49 Å opposed. With the two compared states relaxed and with the full k-points, this state lies 3.1 meV per Co below parallel spins. The list leaves out further states, from +43 up.", "In its magnetic order, a distortion shifts atoms by up to 0.02 Å, which is averaged out in the structure that is given."]}}